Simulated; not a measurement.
{"formula": "Pb2HgCl4", "space_group": "C2/m", "property": "spin–orbit splittings at the band edges", "method": {"name": "r²SCAN with spin–orbit coupling", "program": "dft", "known_error": "In our tests on 11 semiconductors with no atom heavier than tellurium, r²SCAN's split-off energies were typically 5% under the measured ones (in Carrier and Wei, arXiv:cond-mat/0403409), while its gaps are usually too narrow, and its spin splittings have had only one test against measurement (Sakano et al., arXiv:1205.3005)."}, "notes": ["The bands, and so the gap, were made self-consistent with spin–orbit coupling, with no atom moved.", "The crystal has an inversion, which with time reversal keeps every level twofold, so no band's spins are split.", "The remaining notes are on the crystal's structure and ground state.", "Without spin–orbit coupling, the gap in r²SCAN+rVV10 of a halide of Tl or Pb is typically about 10% too narrow.", "With spin–orbit coupling a gap in r²SCAN+rVV10 is usually too narrow, so it needn't be nearer the real one than the gap without."], "structure": {"cell": {"a": 15.706, "b": 4.252, "c": 7.791, "beta": 114.24}, "sites": [["Pb", "4i", 0.228, 0, 0.2398], ["Hg", "2a", 0, 0, 0], ["Cl", "4i", 0.1628, 0, 0.8042], ["Cl", "4i", 0.3572, 0, 0.6136]], "relaxed_in": "r²SCAN+rVV10", "starting_structure": "a calculated one from the Alexandria database"}, "values": {"r²SCAN_gap_without_the_coupling_eV": 2.07, "r²SCAN_gap_with_the_coupling_eV": 1.75, "valence_top_at": "Γ", "conduction_bottom_at": "Γ", "valence_spin_splitting_meV": 0, "valence_spin_splitting_coefficient_α_eV_Å": 0, "conduction_spin_splitting_meV": 0, "conduction_spin_splitting_coefficient_α_eV_Å": 0}, "ground_state": {"method": "r²SCAN+rVV10", "program": "dft", "energy_above_hull_meV_per_atom": 136, "magnetic_order": "none"}, "notes_on_the_results": {"notes": ["Without the coupling, neither edge is a threefold level that lies clear of the other bands, so no split-off energy is given."]}, "run_times": {"this_property": ["r²SCAN single point, 2 runs (7 atoms): 8 s (48 k-points) and 17 s (200 k-points) on 4 vCPUs (Intel Xeon).", "r²SCAN single point with band energies, 4 runs (7 atoms, 48 k-points): from 9 s (bands at 13 k-points) to 18 s (bands at 91 k-points) on 4 vCPUs (Intel Xeon), summing to 48 s.", "r²SCAN+SOC single point with band energies (7 atoms, 48 k-points, with a search for the band edges over many further k-points): 19 s on 16 vCPUs (Intel Xeon).", "Together these used 9.9 vCPU-minutes."]}}